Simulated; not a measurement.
{"formula": "CsRbSrI4", "space_group": "I4mm", "property": "Bader charges", "method": {"name": "r²SCAN+rVV10, with Bader's analysis of the density", "program": "our DFT code", "known_error": "In our tests on over 100 crystals, our DFT code's and VASP's mean charges of an element differed by 0.01 e in the median, and by about 0.3 e at most, in perchlorates, where our DFT code's match a calculation with all the electrons."}, "notes": ["A Bader charge is not an oxidation state: in a salt it's usually smaller, and in an alloy it also counts how the atoms share the space.", "Our own script averages the atoms' charges, and gives any maximum of the density on a bond between two like atoms of a non-metal or metalloid to those atoms.", "The values leave out spin–orbit coupling.", "The remaining notes are on the crystal's structure and ground state.", "The gap of a halide in r²SCAN+rVV10 is typically 25 to 35% too narrow, by our tests.", "With spin–orbit coupling a gap in r²SCAN+rVV10 is usually too narrow, so it needn't be nearer the real one than the gap without."], "values": {"mean_charges_e": {"Cs": 0.86, "Rb": 0.88, "Sr": 1.51, "I": -0.81}, "mean_basin_volumes_Å3": {"Cs": 44.3, "Rb": 34.3, "Sr": 19.1, "I": 60.8}}, "structure": {"cell": {"a": 6.289, "c": 18.83}, "sites": [["Cs", "2a", 0, 0, 0], ["Rb", "2a", 0, 0, 0.2723], ["Sr", "2a", 0, 0, 0.6343], ["I", "2a", 0, 0, 0.4633], ["I", "2a", 0, 0, 0.8049], ["I", "4b", 0, 0.5, 0.1395]], "relaxed_in": "r²SCAN+rVV10", "starting_structure": "a calculated one from the Alexandria database"}, "ground_state": {"method": "r²SCAN+rVV10", "program": "our DFT code", "energy_above_hull_meV_per_atom": 72, "magnetic_order": "none"}, "notes_on_the_results": {"notes": ["The basins leave out 8% of the cell, where the density is under 0.001 electrons per bohr³."]}, "run_times": {"this_property": ["Our DFT code, r²SCAN+rVV10 single point with Bader charges (7 atoms, 100 k-points): 32 s on 4 vCPUs (Intel Xeon)."]}}